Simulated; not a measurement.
{"film": "amorphous La₂Si₂O₇", "gas": "H₂", "bond": "Si–O", "reaction": "Si–O + H₂ → Si–H + H–O", "method": "Plane-wave PAW DFT in VASP 6.6.1, at Γ, in fixed periodic cells with one molecule and no spin. The learned potential PET-MAD, with D3(BJ), proposed paths from each bond's roomiest sides, chose the bonds that DFT repeats, and chose the optimiser's steps. r²SCAN+rVV10 converged every minimum and saddle on its own forces at 400 eV, and relaxed down both sides of each saddle. Vibrations, and the energies that an outcome or a doubt quotes, are also at those settings. The other energies are single points at those structures, at 600 eV and with harder PAW datasets for most non-metals, in r²SCAN+rVV10, r²SCAN, rev-vdW-DF2 and PBE0-D3(BJ), of which the last three may prefer other structures. The top and the products were also tried as a triplet and with opposed spins, in r²SCAN+rVV10.", "cells": "The film is modelled by 6 periodic cells, with no surface, which were chosen from 8 for a low energy, a wide gap and few dangling bonds. First the learned potential PET-MAD-S 1.6 quenched them from the melt at a median of about 70 K/ps, with springs to keep hot anions from pairing. r²SCAN, in an earlier build of our DFT code, then aged each by keeping whichever of over 100 local disturbances lowered it, and r²SCAN+rVV10 relaxed it to zero stress. This record uses 3 of them, with their atoms relaxed again in VASP.", "atoms_in_a_cell": {"La": 20, "O": 70, "Si": 20}, "check_against_measurements": "These reactions missed our check against the literature, which is thin, and covers only H₂O and H₂ at Si–O, Ge–O, Si–Si and Si–N. With zero-point energies, r²SCAN+rVV10's lowest energies of reaction were 0.5 to 1.6 eV under four measured enthalpies, in silica, a sodium silicate and amorphous silicon, with one sign right. That mean error of 1.1 eV, or 530% of their size, misses both our first mark of 35% and the looser 0.3 eV that replaced it. Looking afterwards, we found each measured value between our lowest and typical ones, so these quickly made cells' most strained bonds are probably weaker than those that such measurements see. Only two of three measured orders were right, as H₂ came out harder to free from silicon than from its nitride. Two barriers met their mark of 25% on average, which says little: H₂'s release from silicon was 36% too high, and SiO₂'s typical barrier for H₂O matched a value that a model only extrapolates from the growth of cracks.", "known_errors": "In 14 such reactions of small molecules, all four functionals put the top too low against CCSD(T), by 0.16 to 0.23 eV on average (12 to 18%). So their agreement doesn't bound the error, and a rate may be 10³ to 10⁴ times too high at 25 °C, though tunnelling would raise the true one. Their energies of reaction were 0.03 to 0.05 eV off (4 to 8%). At 26 bonds in films, none of them a sulphide or selenide, our second DFT code agreed in r²SCAN+rVV10 to about 0.01 eV (1 to 2%). So did a 2×2×2 mesh, but for In₂O₃ and silicon's Si–Si, where it was 0.05 to 0.08 eV higher (3 to 13%). The search can miss the molecule's lowest pose near a bond, which leaves a barrier too low. The rest is by the learned potential. In a cell twice as wide, tops moved by 0.05 eV on average (3%) and products by 0.08 eV (13%), mostly down. The choice of random bonds leaves a typical value unsure by about 0.2 eV (11% of a top, and 27% of an energy of reaction), and a lowest value depends on these cells' few most strained bonds. The search is less sure in a film with a metal. In three of six such cases, twice the effort found a top or products 0.3 to 0.4 eV lower (about half the lowest values' mean size). It moved medians by up to 0.4 eV (45% of their mean size) for H₂O, and by up to 1.9 eV (160%) for HBr in Al₂O₃, so a large molecule's typical values in a dense film mean little.", "definitions": "The molecule H–Y splits across one of the film's bonds M–X, to give M–Y and X–H. Here M is Si, X is O, and Y is the molecule's other H. In a silicate X may have no second Si, so that the reaction there cuts no bridge between two Si. Energies over the free gas include the strain of making room in a cell of fixed volume, which a surface would spare, and which can outweigh the bonds' own energies in a dense film or for a large molecule. The molecule reacts alone, inside the film. A second molecule, a surface, a charge or a radical can lower the barrier greatly. Other reactions, as where H goes to an atom that isn't bonded to M, weren't searched, and may be easier or end lower. These products too may lie lower once they have moved further apart. The top is the path's highest saddle, and the barrier counts from the lowest minimum found before it, which is usually the intact molecule near the bond or bound to M. Its way through the film to that minimum isn't included, and may be the slower step. The potential also proposed other forms of the molecule and of the products near the path's two ends, and the ways between those and the path weren't followed. The energy of reaction is that of the products' lowest form found. Where the film relaxed lower once the gas was taken away, energies count from that. Rates are for one bond, by harmonic transition-state theory, with no tunnelling or back reaction. Only the molecule, M, X and X's own H vibrate, none more softly than 60 cm⁻¹. A prefactor goes with the barrier as given, and so holds the zero-point term. The rate at 1 bar is the rate once there times the chance that a molecule is there, in equilibrium with an ideal gas, and free energies have each gas at 1 bar. The film needn't last at these temperatures.", "search": "The cells have 240 such bonds. The potential searched 24 at random, and 24 more whose tops or products were their cell's lowest in a quicker look at the rest. At the random ones it found a saddle at 18, products that didn't last at 5 and no path at 1. Those counts aren't DFT's.", "summary_eV": {"the lowest top over the free gas": {"r²SCAN+rVV10": 1.2, "r²SCAN": 1.34, "rev-vdW-DF2": 1.3, "PBE0-D3(BJ)": 1.07, "note": "M and X stay bonded."}, "the barrier at the bond with the lowest top": {"r²SCAN+rVV10": 1.3, "r²SCAN": 1.31, "rev-vdW-DF2": 1.33, "PBE0-D3(BJ)": 1.17, "note": "M and X stay bonded."}, "the lowest energy of reaction": {"r²SCAN+rVV10": 0.36, "r²SCAN": 0.5, "rev-vdW-DF2": 0.38, "PBE0-D3(BJ)": 0.38}, "a typical top over the free gas": {"r²SCAN+rVV10": 2.51, "r²SCAN": 2.64, "rev-vdW-DF2": 2.49, "PBE0-D3(BJ)": 2.41, "note": "It's over 3 bonds. M and X stay bonded at 2 of them."}, "a typical barrier": {"r²SCAN+rVV10": 2.05, "r²SCAN": 2.06, "rev-vdW-DF2": 1.96, "PBE0-D3(BJ)": 1.98, "note": "It's over 3 bonds. M and X stay bonded at 2 of them."}, "a typical energy of reaction": {"r²SCAN+rVV10": 1.57, "r²SCAN": 1.69, "rev-vdW-DF2": 1.53, "PBE0-D3(BJ)": 1.45, "note": "It's over 3 bonds. M and X stay bonded at 2 of them."}}, "methods_agree_on": {"the sign of the lowest energy of reaction": true, "the sign of a typical energy of reaction": true, "the order of the bonds' tops": true, "the order of their energies of reaction": true}, "bonds": [{"cell": 1, "atoms_M_and_X": [92, 66], "chosen_for": "being typical", "outcome": "The path has one saddle. The molecule rests on another atom than M, and the barrier includes its move from there, where it may split more easily. M and X stay bonded in the products.", "over_the_free_gas_and_the_bare_film_eV": {"before the top": {"r²SCAN+rVV10": 0.3, "r²SCAN": 0.41, "rev-vdW-DF2": 0.36, "PBE0-D3(BJ)": 0.23}, "top": {"r²SCAN+rVV10": 2.56, "r²SCAN": 2.69, "rev-vdW-DF2": 2.56, "PBE0-D3(BJ)": 2.45}, "products": {"r²SCAN+rVV10": 1.49, "r²SCAN": 1.6, "rev-vdW-DF2": 1.48, "PBE0-D3(BJ)": 1.33}}, "barrier_eV": {"r²SCAN+rVV10": 2.26, "r²SCAN": 2.28, "rev-vdW-DF2": 2.2, "PBE0-D3(BJ)": 2.22}, "r²SCAN+rVV10": {"zero-point_energies_to_add_eV": {"before the top": 0.17, "top": 0.14, "products": 0.25}, "top's_imaginary_wavenumber_with_the_rest_of_the_film_held_per_cm": 267, "bare_film": {"M's_neighbours_Å": "O 1.61, O 1.61, O 1.64, O 1.65", "X's_neighbours_Å": "Si 1.61, La 2.29, La 2.68", "angles_at_X_from_M_degrees": [95, 139], "distances_Å": {"M–X": 1.61}, "Bader_charges": {"M": 3.21, "X": -1.54}, "gap_at_Γ_eV": {"r²SCAN+rVV10": 4.9, "PBE0-D3(BJ)": 6.96}}, "before the top": {"distances_Å": {"M–X": 1.6, "M–Y": 3.24, "Y–H": 0.75, "X–H": 2.93}, "Bader_charges": {"M": 3.21, "X": -1.54, "Y": 0.05, "H": -0.06}, "Y's_neighbours_Å": "H 0.75, La 2.65", "gap_at_Γ_eV": {"r²SCAN+rVV10": 4.85, "PBE0-D3(BJ)": 6.97}}, "top": {"distances_Å": {"M–X": 1.69, "M–Y": 1.99, "Y–H": 1.46, "X–H": 1.02}, "Bader_charges": {"M": 3.17, "X": -1.49, "Y": -0.61, "H": 0.61}, "other_bonds_changed": {"made": {"La–H(Y)": 1}}, "gap_at_Γ_eV": {"r²SCAN+rVV10": 3.96, "PBE0-D3(BJ)": 5.81}}, "products": {"distances_Å": {"M–X": 1.85, "M–Y": 1.53, "Y–H": 3.06, "X–H": 1.0}, "Bader_charges": {"M": 3.14, "X": -1.46, "Y": -0.69, "H": 0.63}, "Y's_neighbours_Å": "Si 1.53, La 2.47", "other_bonds_changed": {"made": {"La–H(Y)": 1}}, "gap_at_Γ_eV": {"r²SCAN+rVV10": 4.55, "PBE0-D3(BJ)": 6.57}}, "atoms_about_M_at_the_top_Å": "Si(M) 0.00 0.00 0.00; O 0.76 -1.41 -0.13; O -0.19 0.51 1.56; O(X) -1.03 0.48 -1.25; O 1.31 1.02 -0.32; H(H) -1.83 0.10 -0.74; H(Y) -1.78 -0.77 0.44; Si -1.06 1.93 1.78; O -1.37 2.70 0.41; O -1.29 -3.40 -0.60; O -1.01 -3.14 2.07; La -2.26 0.06 -3.31; La -3.32 -1.12 2.27; O -3.88 -0.38 -1.61; Si -1.90 -3.72 0.87; O -3.39 -3.04 0.97", "rates": {"25 °C": {"log10_prefactor_per_s": 13.2, "log10_rate_once_there_per_s": -25.1, "log10_rate_at_1_bar_per_s": -38.0, "its_range_over_the_methods": [-40.2, -36.1], "free_energy_of_reaction_eV": 2.05}, "400 °C": {"log10_prefactor_per_s": 12.8, "log10_rate_once_there_per_s": -4.1, "log10_rate_at_1_bar_per_s": -13.2, "its_range_over_the_methods": [-14.2, -12.4], "free_energy_of_reaction_eV": 2.56}, "900 °C": {"log10_prefactor_per_s": 12.7, "log10_rate_once_there_per_s": 3.0, "log10_rate_at_1_bar_per_s": -4.8, "its_range_over_the_methods": [-5.3, -4.3], "free_energy_of_reaction_eV": 3.24}}}}, {"cell": 1, "atoms_M_and_X": [95, 63], "chosen_for": "being typical", "no_result": "r²SCAN+rVV10 gave no result here. The search hadn't ended after 83 DFT calculations."}, {"cell": 2, "atoms_M_and_X": [99, 25], "chosen_for": "a low top", "outcome": "The path has 2 saddles. The barrier counts from another minimum of the molecule's, which lies 0.10 eV under the path's start. The molecule rests on another atom than M, and the barrier includes its move from there, where it may split more easily. With the rest of the film held, the reacting atoms have no unstable vibration at the top, so their softest stands in for it, and any rate is rougher. The products' lowest form is 0.45 eV under the path's own end.", "over_the_free_gas_and_the_bare_film_eV": {"before the top": {"r²SCAN+rVV10": 0.81, "r²SCAN": 0.96, "rev-vdW-DF2": 0.83, "PBE0-D3(BJ)": 0.89}, "top": {"r²SCAN+rVV10": 1.56, "r²SCAN": 1.74, "rev-vdW-DF2": 1.59, "PBE0-D3(BJ)": 1.58}, "products": {"r²SCAN+rVV10": 0.51, "r²SCAN": 0.66, "rev-vdW-DF2": 0.55, "PBE0-D3(BJ)": 0.56}}, "barrier_eV": {"r²SCAN+rVV10": 0.76, "r²SCAN": 0.78, "rev-vdW-DF2": 0.76, "PBE0-D3(BJ)": 0.69}, "r²SCAN+rVV10": {"zero-point_energies_to_add_eV": {"before the top": 0.15, "top": 0.17, "products": 0.24}, "each_step's_start,_saddle_and_end_over_the_path's_start,_at_the_search's_settings,_eV": [[0.0, 0.68, 0.24], [0.17, 0.24, 0.1]], "bare_film": {"M's_neighbours_Å": "O 1.62, O 1.63, O 1.64, O 1.64", "X's_neighbours_Å": "Si 1.63, La 2.36, La 2.36", "angles_at_X_from_M_degrees": [99, 124], "distances_Å": {"M–X": 1.63}, "Bader_charges": {"M": 3.2, "X": -1.52}, "gap_at_Γ_eV": {"r²SCAN+rVV10": 4.51, "PBE0-D3(BJ)": 6.59}}, "before the top": {"distances_Å": {"M–X": 1.61, "M–Y": 4.52, "Y–H": 0.76, "X–H": 3.0}, "Bader_charges": {"M": 3.2, "X": -1.54, "Y": -0.11, "H": 0.09}, "Y's_neighbours_Å": "H 0.76, La 2.67", "other_bonds_changed": {"made": {"La–O": 1}, "parted": {"La–O": 2, "La–O(X)": 1}}, "gap_at_Γ_eV": {"r²SCAN+rVV10": 4.35, "PBE0-D3(BJ)": 6.5}}, "top": {"distances_Å": {"M–X": 1.69, "M–Y": 2.98, "Y–H": 1.78, "X–H": 0.99}, "Bader_charges": {"M": 3.2, "X": -1.51, "Y": -0.6, "H": 0.66}, "other_bonds_changed": {"made": {"La–O": 2, "La–H(Y)": 1}, "parted": {"La–O": 3, "La–O(X)": 1}}, "gap_at_Γ_eV": {"r²SCAN+rVV10": 3.61, "PBE0-D3(BJ)": 5.51}}, "products": {"distances_Å": {"M–X": 2.94, "M–Y": 1.52, "Y–H": 3.64, "X–H": 0.98}, "Bader_charges": {"M": 3.1, "X": -1.36, "Y": -0.71, "H": 0.6}, "Y's_neighbours_Å": "Si 1.52, La 2.44", "other_bonds_changed": {"made": {"La–O(X)": 2, "La–H(Y)": 1}, "parted": {"La–O(X)": 1}}, "gap_at_Γ_eV": {"r²SCAN+rVV10": 4.58, "PBE0-D3(BJ)": 6.73}}, "atoms_about_M_at_the_top_Å": "Si(M) 0.00 0.00 0.00; O -1.46 0.45 -0.47; O 0.72 0.52 1.34; O -0.06 -1.64 0.13; O(X) 0.95 0.15 -1.40; H(H) 1.86 0.42 -1.13; H(Y) 2.11 2.05 -0.46; O 2.81 -1.02 0.14; La 1.71 -2.66 -1.21; La 2.01 2.41 1.72; La 0.90 2.19 -2.93; O 4.18 1.13 1.06; O 3.04 1.19 -3.06; O 1.87 4.55 0.47; Si 1.37 4.64 -1.10; O 2.38 3.89 -2.15", "rates": {"25 °C": {"log10_prefactor_per_s": 12.2, "log10_rate_once_there_per_s": -0.7, "log10_rate_at_1_bar_per_s": -21.8, "its_range_over_the_methods": [-24.7, -21.8], "free_energy_of_reaction_eV": 1.05}, "400 °C": {"log10_prefactor_per_s": 12.2, "log10_rate_once_there_per_s": 6.5, "log10_rate_at_1_bar_per_s": -6.1, "its_range_over_the_methods": [-7.4, -6.1], "free_energy_of_reaction_eV": 1.53}, "900 °C": {"log10_prefactor_per_s": 12.2, "log10_rate_once_there_per_s": 8.9, "log10_rate_at_1_bar_per_s": -0.7, "its_range_over_the_methods": [-1.5, -0.7], "free_energy_of_reaction_eV": 2.17}}}, "doubts": ["Some of these results are doubtful; see the notes after them."], "notes_on_the_results": {"doubts": ["With the gas taken from the path's start, the film relaxes to a form 0.59 eV over its first, so energies over the bare film may be too high by as much, and the barrier off by as much.", "The path's stretches weren't all joined by saddles' own descents, so it may have a further hump."]}}, {"cell": 2, "atoms_M_and_X": [99, 34], "chosen_for": "low products", "outcome": "The path has 3 saddles. The molecule rests on another atom than M, and the barrier includes its move from there, where it may split more easily.", "over_the_free_gas_and_the_bare_film_eV": {"before the top": {"r²SCAN+rVV10": 0.2, "r²SCAN": 0.31, "rev-vdW-DF2": 0.3, "PBE0-D3(BJ)": 0.13}, "top": {"r²SCAN+rVV10": 1.42, "r²SCAN": 1.56, "rev-vdW-DF2": 1.47, "PBE0-D3(BJ)": 1.39}, "products": {"r²SCAN+rVV10": 0.36, "r²SCAN": 0.5, "rev-vdW-DF2": 0.38, "PBE0-D3(BJ)": 0.38}}, "barrier_eV": {"r²SCAN+rVV10": 1.22, "r²SCAN": 1.24, "rev-vdW-DF2": 1.17, "PBE0-D3(BJ)": 1.26}, "r²SCAN+rVV10": {"zero-point_energies_to_add_eV": {"before the top": 0.16, "top": 0.11, "products": 0.23}, "top's_imaginary_wavenumber_with_the_rest_of_the_film_held_per_cm": 490, "each_step's_start,_saddle_and_end_over_the_path's_start,_at_the_search's_settings,_eV": [[0.0, 1.22, 0.72], [0.45, 0.97, 0.59], [0.59, 0.63, 0.16]], "bare_film": {"M's_neighbours_Å": "O 1.62, O 1.63, O 1.64, O 1.64", "X's_neighbours_Å": "Si 1.64, La 2.39, La 2.43", "angles_at_X_from_M_degrees": [96, 108], "distances_Å": {"M–X": 1.64}, "Bader_charges": {"M": 3.2, "X": -1.52}, "gap_at_Γ_eV": {"r²SCAN+rVV10": 4.51, "PBE0-D3(BJ)": 6.59}}, "before the top": {"distances_Å": {"M–X": 1.64, "M–Y": 4.45, "Y–H": 0.75, "X–H": 5.19}, "Bader_charges": {"M": 3.2, "X": -1.52, "Y": -0.07, "H": 0.04}, "Y's_neighbours_Å": "H 0.75, La 2.68, La 2.70", "other_bonds_changed": {"made": {"La–O": 1}}, "gap_at_Γ_eV": {"r²SCAN+rVV10": 4.61, "PBE0-D3(BJ)": 6.7}}, "top": {"distances_Å": {"M–X": 1.65, "M–Y": 2.93, "Y–H": 1.11, "X–H": 1.16}, "Bader_charges": {"M": 3.2, "X": -1.45, "Y": -0.53, "H": 0.46}, "other_bonds_changed": {"made": {"La–H(Y)": 2, "La–O": 1}, "parted": {"La–O(X)": 1}}, "gap_at_Γ_eV": {"r²SCAN+rVV10": 4.29, "PBE0-D3(BJ)": 6.28}}, "products": {"distances_Å": {"M–X": 3.42, "M–Y": 1.48, "Y–H": 2.48, "X–H": 0.98}, "Bader_charges": {"M": 3.09, "X": -1.36, "Y": -0.7, "H": 0.62}, "Y's_neighbours_Å": "Si 1.48, La 2.45", "other_bonds_changed": {"made": {"La–O": 3, "La–H(Y)": 1}, "parted": {"La–O": 2}}, "gap_at_Γ_eV": {"r²SCAN+rVV10": 4.69, "PBE0-D3(BJ)": 6.75}}, "atoms_about_M_at_the_top_Å": "Si(M) 0.00 0.00 0.00; O 0.88 1.32 0.24; O -1.58 0.21 -0.20; O(X) 0.25 -1.18 1.13; O 0.41 -0.63 -1.48; H(H) -0.09 -2.13 0.57; H(Y) -0.27 -2.92 -0.19; La -1.88 -1.80 -1.59; O 2.85 -1.18 0.13; La 1.80 -2.73 -1.30; La 2.01 -2.16 2.46; O -2.62 -3.20 0.22; O -0.74 -3.44 2.30; O 2.30 -3.84 0.93; Si -1.93 -4.08 1.37; O -1.35 -5.46 0.74", "rates": {"25 °C": {"log10_prefactor_per_s": 13.5, "log10_rate_once_there_per_s": -7.1, "log10_rate_at_1_bar_per_s": -18.3, "its_range_over_the_methods": [-20.6, -17.8], "free_energy_of_reaction_eV": 0.88}, "400 °C": {"log10_prefactor_per_s": 13.0, "log10_rate_once_there_per_s": 3.8, "log10_rate_at_1_bar_per_s": -4.6, "its_range_over_the_methods": [-5.6, -4.3], "free_energy_of_reaction_eV": 1.33}, "900 °C": {"log10_prefactor_per_s": 12.7, "log10_rate_once_there_per_s": 7.5, "log10_rate_at_1_bar_per_s": 0.1, "its_range_over_the_methods": [-0.5, 0.2], "free_energy_of_reaction_eV": 1.93}}}, "doubts": ["Some of these results are doubtful; see the notes after them."], "notes_on_the_results": {"doubts": ["The path's stretches weren't all joined by saddles' own descents, so it may have a further hump."]}}, {"cell": 2, "atoms_M_and_X": [107, 57], "chosen_for": "being typical", "outcome": "The path has one saddle. The molecule rests on another atom than M, and the barrier includes its move from there, where it may split more easily. M and X stay bonded in the products.", "over_the_free_gas_and_the_bare_film_eV": {"before the top": {"r²SCAN+rVV10": 0.71, "r²SCAN": 0.82, "rev-vdW-DF2": 0.78, "PBE0-D3(BJ)": 0.62}, "top": {"r²SCAN+rVV10": 2.43, "r²SCAN": 2.56, "rev-vdW-DF2": 2.39, "PBE0-D3(BJ)": 2.39}, "products": {"r²SCAN+rVV10": 1.09, "r²SCAN": 1.23, "rev-vdW-DF2": 1.01, "PBE0-D3(BJ)": 1.05}}, "barrier_eV": {"r²SCAN+rVV10": 1.72, "r²SCAN": 1.74, "rev-vdW-DF2": 1.61, "PBE0-D3(BJ)": 1.77}, "r²SCAN+rVV10": {"zero-point_energies_to_add_eV": {"before the top": 0.21, "top": 0.13, "products": 0.22}, "top's_imaginary_wavenumber_with_the_rest_of_the_film_held_per_cm": 1114, "bare_film": {"M's_neighbours_Å": "O 1.61, O 1.62, O 1.62, O 1.65", "X's_neighbours_Å": "Si 1.61, La 2.42, La 2.42", "angles_at_X_from_M_degrees": [100, 143], "distances_Å": {"M–X": 1.61}, "Bader_charges": {"M": 3.22, "X": -1.53}, "gap_at_Γ_eV": {"r²SCAN+rVV10": 4.51, "PBE0-D3(BJ)": 6.59}}, "before the top": {"distances_Å": {"M–X": 1.61, "M–Y": 2.62, "Y–H": 0.75, "X–H": 2.23}, "Bader_charges": {"M": 3.22, "X": -1.53, "Y": -0.07, "H": 0.05}, "Y's_neighbours_Å": "H 0.75, La 2.65", "gap_at_Γ_eV": {"r²SCAN+rVV10": 4.54, "PBE0-D3(BJ)": 6.61}}, "top": {"distances_Å": {"M–X": 1.71, "M–Y": 1.74, "Y–H": 1.16, "X–H": 1.15}, "Bader_charges": {"M": 3.18, "X": -1.46, "Y": -0.57, "H": 0.49}, "gap_at_Γ_eV": {"r²SCAN+rVV10": 3.92, "PBE0-D3(BJ)": 5.8}}, "products": {"distances_Å": {"M–X": 1.73, "M–Y": 1.5, "Y–H": 3.23, "X–H": 1.04}, "Bader_charges": {"M": 3.14, "X": -1.5, "Y": -0.67, "H": 0.66}, "Y's_neighbours_Å": "Si 1.50, La 2.54", "other_bonds_changed": {"parted": {"La–O": 2}}, "gap_at_Γ_eV": {"r²SCAN+rVV10": 4.55, "PBE0-D3(BJ)": 6.57}}, "atoms_about_M_at_the_top_Å": "Si(M) 0.00 0.00 0.00; O 0.54 -1.52 0.27; O -1.28 0.93 0.46; O -0.72 -0.38 -1.50; O(X) 1.36 0.89 -0.55; H(Y) 0.71 0.62 1.46; H(H) 1.36 1.03 0.60; Si -1.04 2.49 0.89; La 3.17 -0.86 -0.29; O 0.17 3.36 0.23; O 0.24 1.45 -3.11; O 2.02 -0.61 -2.80; O 2.81 -0.53 2.26; O 0.45 -0.85 3.59; O -0.88 2.69 2.48; O 2.86 2.49 1.13; Si 1.73 0.84 -3.48; La 2.07 3.19 -1.19; Si 1.89 -0.08 3.54; O 4.18 1.36 -0.77; O 1.58 1.50 3.92", "rates": {"25 °C": {"log10_prefactor_per_s": 14.1, "log10_rate_once_there_per_s": -15.0, "log10_rate_at_1_bar_per_s": -35.7, "its_range_over_the_methods": [-37.9, -34.9], "free_energy_of_reaction_eV": 1.61}, "400 °C": {"log10_prefactor_per_s": 13.4, "log10_rate_once_there_per_s": 0.6, "log10_rate_at_1_bar_per_s": -12.2, "its_range_over_the_methods": [-13.2, -11.9], "free_energy_of_reaction_eV": 2.1}, "900 °C": {"log10_prefactor_per_s": 13.2, "log10_rate_once_there_per_s": 5.8, "log10_rate_at_1_bar_per_s": -4.3, "its_range_over_the_methods": [-4.8, -4.1], "free_energy_of_reaction_eV": 2.76}}}}, {"cell": 2, "atoms_M_and_X": [110, 52], "chosen_for": "a low top", "outcome": "The path has one saddle. M and X stay bonded in the products.", "over_the_free_gas_and_the_bare_film_eV": {"before the top": {"r²SCAN+rVV10": -0.09, "r²SCAN": 0.03, "rev-vdW-DF2": -0.03, "PBE0-D3(BJ)": -0.11}, "top": {"r²SCAN+rVV10": 1.2, "r²SCAN": 1.34, "rev-vdW-DF2": 1.3, "PBE0-D3(BJ)": 1.07}, "products": {"r²SCAN+rVV10": 0.91, "r²SCAN": 1.03, "rev-vdW-DF2": 0.97, "PBE0-D3(BJ)": 0.77}}, "barrier_eV": {"r²SCAN+rVV10": 1.3, "r²SCAN": 1.31, "rev-vdW-DF2": 1.33, "PBE0-D3(BJ)": 1.17}, "r²SCAN+rVV10": {"zero-point_energies_to_add_eV": {"before the top": 0.12, "top": 0.16, "products": 0.26}, "top's_imaginary_wavenumber_with_the_rest_of_the_film_held_per_cm": 106, "bare_film": {"M's_neighbours_Å": "O 1.59, O 1.62, O 1.65, O 1.65", "X's_neighbours_Å": "Si 1.59, La 2.48, La 2.86", "angles_at_X_from_M_degrees": [94, 114], "distances_Å": {"M–X": 1.59}, "Bader_charges": {"M": 3.21, "X": -1.56}, "gap_at_Γ_eV": {"r²SCAN+rVV10": 4.51, "PBE0-D3(BJ)": 6.59}}, "before the top": {"distances_Å": {"M–X": 1.58, "M–Y": 3.59, "Y–H": 0.75, "X–H": 2.94}, "Bader_charges": {"M": 3.21, "X": -1.55, "Y": -0.04, "H": 0.03}, "Y's_neighbours_Å": "H 0.75", "gap_at_Γ_eV": {"r²SCAN+rVV10": 4.54, "PBE0-D3(BJ)": 6.63}}, "top": {"distances_Å": {"M–X": 1.65, "M–Y": 2.56, "Y–H": 1.64, "X–H": 1.0}, "Bader_charges": {"M": 3.22, "X": -1.5, "Y": -0.63, "H": 0.64}, "other_bonds_changed": {"made": {"La–H(Y)": 1, "La–O(X)": 1}, "parted": {"La–O(X)": 1}}, "gap_at_Γ_eV": {"r²SCAN+rVV10": 3.88, "PBE0-D3(BJ)": 5.74}}, "products": {"distances_Å": {"M–X": 1.69, "M–Y": 1.65, "Y–H": 2.24, "X–H": 0.98}, "Bader_charges": {"M": 3.18, "X": -1.47, "Y": -0.71, "H": 0.65}, "Y's_neighbours_Å": "Si 1.65, La 2.40", "other_bonds_changed": {"made": {"La–H(Y)": 1, "La–O(X)": 1}, "parted": {"La–O(X)": 1}}, "gap_at_Γ_eV": {"r²SCAN+rVV10": 4.47, "PBE0-D3(BJ)": 6.53}}, "atoms_about_M_at_the_top_Å": "Si(M) 0.00 0.00 0.00; O -0.70 1.44 -0.01; O -0.26 -0.92 -1.32; O 1.62 0.12 0.14; O(X) -0.24 -0.96 1.31; H(H) -1.12 -1.41 1.20; H(Y) -2.41 -0.70 0.48; Si 2.60 1.37 -0.20; Si -0.01 -0.56 -2.93; La -1.83 0.62 2.87; La 2.18 -1.91 2.08; O 0.30 -3.59 0.04; La -2.69 -1.99 -1.49; O 0.49 -1.77 3.67; O -3.70 0.12 -1.94; O -2.03 -2.13 3.19; O -2.34 -3.79 0.03; O -4.02 -0.67 2.98", "rates": {"25 °C": {"log10_prefactor_per_s": 11.7, "log10_rate_once_there_per_s": -10.2, "log10_rate_at_1_bar_per_s": -15.5, "its_range_over_the_methods": [-17.8, -13.2], "free_energy_of_reaction_eV": 1.48}, "400 °C": {"log10_prefactor_per_s": 11.8, "log10_rate_once_there_per_s": 2.1, "log10_rate_at_1_bar_per_s": -3.4, "its_range_over_the_methods": [-4.4, -2.3], "free_energy_of_reaction_eV": 1.99}, "900 °C": {"log10_prefactor_per_s": 11.7, "log10_rate_once_there_per_s": 6.1, "log10_rate_at_1_bar_per_s": 0.8, "its_range_over_the_methods": [0.2, 1.4], "free_energy_of_reaction_eV": 2.68}}}}, {"cell": 3, "atoms_M_and_X": [92, 42], "chosen_for": "being typical", "outcome": "The path has 2 saddles. The barrier counts from another minimum of the molecule's, which lies 0.34 eV under the path's start. The molecule rests on another atom than M, and the barrier includes its move from there, where it may split more easily.", "over_the_free_gas_and_the_bare_film_eV": {"before the top": {"r²SCAN+rVV10": 0.38, "r²SCAN": 0.51, "rev-vdW-DF2": 0.47, "PBE0-D3(BJ)": 0.46}, "top": {"r²SCAN+rVV10": 2.55, "r²SCAN": 2.66, "rev-vdW-DF2": 2.53, "PBE0-D3(BJ)": 2.4}, "products": {"r²SCAN+rVV10": 2.13, "r²SCAN": 2.24, "rev-vdW-DF2": 2.1, "PBE0-D3(BJ)": 1.98}}, "barrier_eV": {"r²SCAN+rVV10": 2.17, "r²SCAN": 2.15, "rev-vdW-DF2": 2.06, "PBE0-D3(BJ)": 1.94}, "r²SCAN+rVV10": {"zero-point_energies_to_add_eV": {"before the top": 0.18, "top": 0.18, "products": 0.26}, "top's_imaginary_wavenumber_with_the_rest_of_the_film_held_per_cm": 320, "each_step's_start,_saddle_and_end_over_the_path's_start,_at_the_search's_settings,_eV": [[0.0, 1.83, 1.33], [1.33, 1.68, 1.48]], "bare_film": {"M's_neighbours_Å": "O 1.61, O 1.63, O 1.63, O 1.65", "X's_neighbours_Å": "Si 1.63, La 2.42, La 2.46", "angles_at_X_from_M_degrees": [103, 134], "distances_Å": {"M–X": 1.63}, "Bader_charges": {"M": 3.21, "X": -1.54}, "gap_at_Γ_eV": {"r²SCAN+rVV10": 4.59, "PBE0-D3(BJ)": 6.68}}, "before the top": {"distances_Å": {"M–X": 1.63, "M–Y": 5.2, "Y–H": 0.76, "X–H": 4.61}, "Bader_charges": {"M": 3.21, "X": -1.54, "Y": -0.03, "H": 0.0}, "Y's_neighbours_Å": "H 0.76, La 2.65, La 2.69", "other_bonds_changed": {"made": {"La–O": 2}, "parted": {"La–O": 2}}, "gap_at_Γ_eV": {"r²SCAN+rVV10": 4.64, "PBE0-D3(BJ)": 6.69}}, "top": {"distances_Å": {"M–X": 1.72, "M–Y": 2.12, "Y–H": 1.37, "X–H": 1.02}, "Bader_charges": {"M": 3.19, "X": -1.46, "Y": -0.57, "H": 0.55}, "other_bonds_changed": {"made": {"La–H(Y)": 1}}, "gap_at_Γ_eV": {"r²SCAN+rVV10": 3.58, "PBE0-D3(BJ)": 5.42}}, "products": {"distances_Å": {"M–X": 3.0, "M–Y": 1.48, "Y–H": 2.13, "X–H": 0.98}, "Bader_charges": {"M": 3.11, "X": -1.34, "Y": -0.7, "H": 0.63}, "Y's_neighbours_Å": "Si 1.48, La 2.44", "other_bonds_changed": {"made": {"La–O": 1, "La–H(Y)": 1}, "parted": {"La–O": 1}}, "gap_at_Γ_eV": {"r²SCAN+rVV10": 4.53, "PBE0-D3(BJ)": 6.63}}, "atoms_about_M_at_the_top_Å": "Si(M) 0.00 0.00 0.00; O -1.46 -0.70 0.06; O 0.21 0.53 -1.52; O -0.06 0.97 1.33; O(X) 1.08 -1.29 0.37; H(H) 1.79 -0.61 0.64; H(Y) 2.00 0.68 0.23; Si 1.21 1.62 2.14; O -0.18 -2.94 -1.74; La 3.09 -0.12 -1.52; O 1.73 2.84 1.26; O 2.42 0.58 2.58; La 1.71 -3.69 0.17; O 2.84 2.30 -1.97; O 4.31 -0.13 0.52; Si 3.86 -0.01 2.08", "rates": {"25 °C": {"log10_prefactor_per_s": 12.7, "log10_rate_once_there_per_s": -24.0, "log10_rate_at_1_bar_per_s": -38.5, "its_range_over_the_methods": [-40.4, -35.9], "free_energy_of_reaction_eV": 2.7}, "400 °C": {"log10_prefactor_per_s": 12.7, "log10_rate_once_there_per_s": -3.6, "log10_rate_at_1_bar_per_s": -13.5, "its_range_over_the_methods": [-14.4, -12.4], "free_energy_of_reaction_eV": 3.17}, "900 °C": {"log10_prefactor_per_s": 12.6, "log10_rate_once_there_per_s": 3.3, "log10_rate_at_1_bar_per_s": -5.0, "its_range_over_the_methods": [-5.5, -4.4], "free_energy_of_reaction_eV": 3.81}}}}], "run_times": ["r²SCAN+rVV10 relaxation of the film alone, in VASP, 3 runs (110 atoms): 386 to 2,572 s each on 16 vCPUs (AMD EPYC, Intel Xeon).", "a search for the reaction's paths with the learned potential PET-MAD and D3(BJ), 3 runs (112 atoms): 5,679 to 7,561 s each on 8 vCPUs (Intel Xeon).", "r²SCAN+rVV10 search for the saddle and its two sides, in VASP, with the learned potential PET-MAD choosing the steps, 7 runs (112 atoms): 3,741 to 29,125 s each on 16 vCPUs (AMD EPYC, Intel Xeon).", "r²SCAN+rVV10 relaxation of the products, in VASP, with the learned potential PET-MAD choosing the steps, 7 runs (112 atoms): 597 to 4,342 s each on 16 vCPUs (AMD EPYC).", "single points in r²SCAN+rVV10, then rev-vdW-DF2, then r²SCAN, then PBE0-D3(BJ), in VASP, 22 runs (2 to 112 atoms): 162 to 9,426 s each on 16 vCPUs (AMD EPYC, Intel Xeon).", "r²SCAN+rVV10 vibrations of the reacting atoms, by finite differences, in VASP, 24 runs (110 to 112 atoms): 1,058 to 4,753 s each on 16 vCPUs (AMD EPYC, Intel Xeon).", "r²SCAN+rVV10 single points with no spin, opposed spins and as a triplet, in VASP, 12 runs (112 atoms): 1,124 to 5,991 s each on 16 vCPUs (AMD EPYC, Intel Xeon).", "r²SCAN+rVV10 relaxation of the film once the gas is taken out, in VASP, with the learned potential PET-MAD choosing the steps, 6 runs (110 atoms): 698 to 1,300 s each on 16 vCPUs (AMD EPYC, Intel Xeon).", "r²SCAN+rVV10 relaxation and vibrations of the free gas, in VASP (2 atoms): 198 s on 16 vCPUs (AMD EPYC)."]}